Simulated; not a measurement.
{"formula": "Bi2RuO6", "space_group": "P4_2/mnm", "property": "electric field gradients and quadrupole couplings", "method": {"name": "r²SCAN", "program": "dft", "known_error": "In our tests on 74 crystals, none a known magnet or with a U, 83 quadrupole couplings lay typically 10% from the measured ones, but small ones can be far off, and in four salts with nearly degenerate d orbitals Fe's Mössbauer splittings were mostly 1.6 to 3 times too large."}, "notes": ["The gradients are for atoms at rest. Vzz is the tensor's principal value of largest size. A coupling is the size of eQVzz/h, for the isotope's tabulated quadrupole moment Q (Stone, IAEA, INDC(NDS)-0833, 2021, and for Bi arXiv:2503.19488). A site's number counts its element's sites in the structure's order. The gradients are calculated with harder PAW data than usual, which can change the gradients at elements other than Bi by about a tenth.", "Spin–orbit coupling is left out, which can move the gradients at and beside Bi. In our tests it moved some heavy elements' by next to nothing, and Bi's in Bi₂Se₃ by over half.", "The remaining notes are on the crystal's structure and ground state.", "Without a U, r²SCAN can turn an insulating oxide or halide with moments into a metal.", "The magnetic orders were compared without spin–orbit coupling, which is strong on Ru, and can change which is lowest.", "r²SCAN can give a metal moments that are too large, or that the real one lacks, and can choose the wrong order."], "caution": "Some of these results are doubtful; see the notes after them.", "structure": {"cell": {"a": 4.973, "c": 10.072}, "sites": [["Bi", "4e", 0, 0, 0.3338], ["Ru", "2a", 0, 0, 0], ["O", "4f", 0.2779, 0.2779, 0], ["O", "8j", 0.318, 0.318, 0.3528]], "relaxed_in": "r²SCAN", "starting_structure": "a calculated one from the Alexandria database"}, "values": {"sites": {"Bi": {"Vzz_1e21_V_per_m2": 12.2, "asymmetry": 0.48, "Vzz_axis": "at right angles to c", "isotope": "209Bi", "quadrupole_coupling_size_MHz": 124, "highest_NQR_line_MHz": 20.3}, "Ru": {"Vzz_1e21_V_per_m2": 2.29, "asymmetry": 0.52, "isotope": "101Ru", "quadrupole_coupling_size_MHz": 25.5, "highest_NQR_line_MHz": 7.29}, "O1": {"Vzz_1e21_V_per_m2": -10.6, "asymmetry": 0.13, "isotope": "17O", "quadrupole_coupling_size_MHz": 6.56, "highest_NQR_line_MHz": 1.96}, "O2": {"Vzz_1e21_V_per_m2": -9.23, "asymmetry": 0.15, "isotope": "17O", "quadrupole_coupling_size_MHz": 5.71, "highest_NQR_line_MHz": 1.71}}}, "ground_state": {"method": "r²SCAN", "program": "dft", "energy_above_hull_meV_per_atom": 67, "magnetic_order": "antiferromagnetic"}, "notes_on_the_results": {"notes": ["By Löwdin's projections, Bi's p orbital along the axis of Vzz holds 0.51 electrons, and the two across it 0.53 each on average. These counts move charge from anions to cations, so they compare only between sites with like neighbours, and to about 0.03 electron. In our tests an imbalance of under 0.2 electron followed the gradient poorly.", "At Ru, O1 and O2, a coarser mesh of k-points may change the gradient by up to a quarter, or by 0.04 × 10²¹ V/m² where it is small.", "The gradients are those of the magnetic state, whose order, uneven filling of the orbitals or slight distortion can give a site a gradient or an asymmetry that the structure's symmetry forbids. Where it makes a site's atoms differ, the largest is given. Vzz runs from +2.06 to +2.29 at Ru, from −10.6 to −10.1 at O1 and from −9.23 to −8.91 at O2. An NQR line leaves out the hyperfine field of that order, which would split it.", "The remaining notes are on the crystal's structure and ground state.", "The crystal lies 67 meV per atom above another structure of this formula, one built by analogy with a form of Bi₂WO₆, in space group C2/m."]}, "run_times": {"this_property": ["r²SCAN single point with electric field gradients, 2 runs (36 atoms, spin-polarised, 800 eV cutoff): 1.9 min (216 k-points) and 2.8 min (100 k-points) on 16 vCPUs (Intel Xeon).", "r²SCAN single point (36 atoms, 192 k-points, spin-polarised): 61 s on 16 vCPUs (AMD EPYC).", "Together these used 91 vCPU-minutes."]}}